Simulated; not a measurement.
{"formula": "Ca2AuIn", "space_group": "P4/mmm", "property": "Bader charges", "method": {"name": "r²SCAN, with Bader's analysis of the density", "program": "our DFT code", "known_error": "In our tests on over 100 crystals, our DFT code's and VASP's mean charges of an element differed by 0.01 e in the median, and by about 0.3 e at most, in perchlorates, where our DFT code's match a calculation with all the electrons."}, "notes": ["A Bader charge is not an oxidation state: in a salt it's usually smaller, and in an alloy it also counts how the atoms share the space.", "Our own script averages the atoms' charges, and gives any maximum of the density on a bond between two like atoms of a non-metal or metalloid to those atoms.", "Electrons between the atoms, as in an electride, count as an atom's unless the density has a maximum there.", "The values leave out spin–orbit coupling."], "structure": {"cell": {"a": 3.602, "c": 7.98}, "sites": [["Ca", "2g", 0, 0, 0.2258], ["Au", "1c", 0.5, 0.5, 0], ["In", "1d", 0.5, 0.5, 0.5]], "relaxed_in": "r²SCAN", "starting_structure": "a calculated one, made by putting other elements into a structure from the Materials Project or the Crystallography Open Database and relaxing it with the learned potential PET-OMat"}, "values": {"mean_charges_e": {"Ca": 1.35, "Au": -1.51, "In": -1.18}, "mean_basin_volumes_Å3": {"Ca": 14.7, "Au": 34.7, "In": 39.5}}, "ground_state": {"method": "r²SCAN", "program": "our DFT code", "energy_above_hull_meV_per_atom": 30, "magnetic_order": "none"}, "run_times": {"this_property": ["Our DFT code, r²SCAN single point with Bader charges (4 atoms, 2,028 k-points): 16 s on 4 vCPUs (AMD EPYC)."]}}